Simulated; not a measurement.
{"formula": "C8H7BrN4", "space_group": "Pca2_1", "property": "relaxed structure and formation energy", "method": {"name": "r²SCAN+rVV10", "program": "dft", "known_error": "On molecular and organic crystals with hydrogen in our tests, none with a Hubbard U, it put 14 formation energies 0.1 eV per atom below their measured enthalpies, and made volumes 5% too small, on average. Its competing phases and elements may have used any of our builds. Put on one zero, their energies agreed within 0.13 meV per atom in nine of ten, but about one magnetic run in fifty ended in another state."}, "notes": ["The hull is built from a list of measured and predicted phases of these elements, in the same method. Most of those were relaxed by a learned potential and then loosely by DFT, which in a few left the potential's cell as it was.", "The formation energy leaves out zero-point energy, which matters with so much hydrogen.", "The cohesive energy is relative to free atoms, and not to free molecules.", "An organic compound can lie far above the hull and still keep, since its bonds change only over high barriers.", "The groups are judged by their atoms' distances, and leave out bonds to metals.", "A label such as C1 counts that element's sites, in the structure's order.", "The formation energy is relative to graphite, H₂ molecules, N₂ molecules and solid Br₂.", "Our list of phases has no other structure of this formula, so none was compared.", "In a crystal of molecules, the gap in r²SCAN+rVV10 was typically 35 to 45% narrower than by G₀W₀ in our tests."], "values": {"formation_energy_eV_per_atom": 0.066, "energy_above_hull_meV_per_atom": 332, "cohesive_energy_eV_per_atom": 4.87, "band_gap_eV": 3.7, "gap_is_direct": true, "least_direct_gap_eV": 3.7, "density_g_per_cm3": 1.86, "volume_Å3_per_atom": 10.66, "magnetic_order": "none", "covalent_groups_of_non_metals_per_formula_unit": {"C8H7BrN4": 1}, "dimensions_of_bonding": 0, "is_polar": true, "nearest_neighbours_Å": {"C–H": 1.08, "N–N": 1.31, "C–N": 1.34, "C–C": 1.39, "C–Br": 1.9}, "neighbours": {"C1": "2 N at 1.34 and 1.35 Å and 1 C at 1.45 Å", "C2, C3, C6 and C7": "1 H at 1.08 Å and 2 C at 1.39 to 1.40 Å (C–C–C 119 to 121°)", "C4": "3 C (2 at 1.40 and 1 at 1.45 Å)", "C5": "3 H at 1.09 Å and 1 N at 1.45 Å", "C8": "2 C at 1.39 Å (121° apart) and 1 Br at 1.90 Å", "H1, H2, H3, H4, H5, H6 and H7": "1 C at 1.08 to 1.09 Å", "N1": "2 N at 1.31 and 1.32 Å (106° apart)", "N2 and N4": "1 N at 1.31 to 1.32 Å and 1 C at 1.34 to 1.35 Å (N–N–C 102 to 106°)", "N3": "2 N at 1.32 Å and 1 C at 1.45 Å", "Br": "1 C at 1.90 Å"}, "lowest_mixture_of_other_formulas": [{"formula": "C3H6N6", "space_group": "P2_1/c", "share_of_atoms": 0.375, "formation_energy_eV_per_atom": -0.23}, {"formula": "C", "share_of_atoms": 0.325}, {"formula": "NH4Br", "space_group": "P-43m", "share_of_atoms": 0.3, "formation_energy_eV_per_atom": -0.6, "structure_is_from": "the Materials Project"}], "energy_above_that_mixture_meV_per_atom": 332}, "structure": {"cell": {"a": 5.984, "b": 6.655, "c": 21.405}, "sites": [["C", "4a", -0.0028, 0.2485, 0], ["C", "4a", 0.0261, 0.1896, 0.1743], ["C", "4a", 0.0518, 0.8208, 0.6132], ["C", "4a", 0.0824, 0.2426, 0.0636], ["C", "4a", 0.1072, 0.7994, 0.8807], ["C", "4a", 0.1221, 0.3222, 0.6363], ["C", "4a", 0.2011, 0.311, 0.5756], ["C", "4a", 0.2399, 0.2632, 0.1851], ["H", "4a", 0.0444, 0.6221, 0.1457], ["H", "4a", 0.0458, 0.2426, 0.4049], ["H", "4a", 0.0793, 0.8571, 0.7128], ["H", "4a", 0.0944, 0.3552, 0.5371], ["H", "4a", 0.1314, 0.7046, 0.8399], ["H", "4a", 0.1031, 0.9572, 0.8668], ["H", "4a", 0.2188, 0.8762, 0.604], ["N", "4a", -0.0168, 0.3155, 0.9027], ["N", "4a", 0.1145, 0.3257, 0.9515], ["N", "4a", 0.2056, 0.7652, 0.4222], ["N", "4a", 0.2069, 0.8098, 0.4823], ["Br", "4a", 0.1506, 0.2861, 0.7681]], "relaxed_in": "r²SCAN+rVV10", "before_relaxation": {"source": "a measured one from the Crystallography Open Database", "space_group": "Pca2_1", "cell": {"a": 6.093, "b": 6.944, "c": 21.739}, "sites": [["C", "4a", 0.0067, 0.2503, 0], ["C", "4a", 0.023, 0.1897, 0.1711], ["C", "4a", 0.0473, 0.8192, 0.6116], ["C", "4a", 0.0851, 0.246, 0.0634], ["C", "4a", 0.125, 0.7882, 0.8811], ["C", "4a", 0.1311, 0.3193, 0.6373], ["C", "4a", 0.2038, 0.3089, 0.5765], ["C", "4a", 0.2361, 0.2601, 0.1839], ["H", "4a", 0.0082, 0.6332, 0.146], ["H", "4a", 0.0094, 0.2052, 0.4041], ["H", "4a", 0.0683, 0.8501, 0.7029], ["H", "4a", 0.1103, 0.3442, 0.5447], ["H", "4a", 0.1193, 0.6809, 0.8533], ["H", "4a", 0.1441, 0.9051, 0.8582], ["H", "4a", 0.1854, 0.8693, 0.6029], ["N", "4a", 0.0015, 0.3009, 0.9037], ["N", "4a", 0.1283, 0.3112, 0.952], ["N", "4a", 0.1909, 0.7635, 0.4234], ["N", "4a", 0.1953, 0.7966, 0.4824], ["Br", "4a", 0.1665, 0.2759, 0.7658]]}}, "measured": ["Measured at an unlisted temperature: a = 6.093 Å, b = 6.944 Å and c = 21.739 Å (Rajamanickam et al., The Journal of organic chemistry, 2020; COD 4037842). The relaxed volume is 7.3% smaller. In the measured cell, the relaxed fractional coordinates put every atom but H within 0.16 Å of its measured place, and every H within 0.48 Å. A measured place of H is often rough, above all where it was found with X-rays, which hardly see H and put it too near the atom that it is bonded to."], "notes_on_the_results": {"notes": ["DFT reaches this structure both by itself and after a learned potential has taken the relaxation's first steps. No distortion of lower symmetry was looked for, except any that an order of spins or orbitals brings, so the crystal may be unstable against one.", "Its volume ends 7% smaller than in the measured structure from which it began. The calculation leaves out thermal and zero-point expansion.", "The strongest bonds, judged by their lengths, form separate C₈H₇N₄Br groups, and the shortest contact between those is H–N at 2.33 Å. Between atoms other than H it is N–Br at 3.06 Å.", "No moments survive from a start with parallel spins.", "The band gap is direct, at Γ."]}, "run_times": {"relaxation_and_ground_state": ["The learned potential PET-MAD, first guess at the structure, which DFT may not use (80 atoms): 57 s on 4 vCPUs (AMD EPYC).", "r²SCAN+rVV10 single point, 2 runs (80 atoms, 12 k-points, spin-polarised): 34 to 40 s each on 16 vCPUs (Intel Xeon).", "r²SCAN+rVV10 relaxation, 4 runs (80 atoms): from 21 s (12 k-points, 2 steps) to 82 s (12 k-points, 13 steps) on 16 vCPUs (Intel Xeon), summing to 3.9 min.", "r²SCAN+rVV10 single point with band energies, 2 runs (80 atoms, 12 k-points): 21 s (bands at 4 k-points) and 33 s (bands at 36 k-points) on 16 vCPUs (Intel Xeon).", "Together these used 1.7 vCPU-hours."]}}